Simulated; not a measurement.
{"formula": "Ba2Mg12Pt7", "space_group": "P-6", "property": "Bader charges", "method": {"name": "r²SCAN, with Bader's analysis of the density", "program": "our DFT code", "known_error": "In our tests on over 100 crystals, our DFT code's and VASP's mean charges of an element differed by 0.01 e in the median, and by about 0.3 e at most, in perchlorates, where our DFT code's match a calculation with all the electrons."}, "notes": ["Sites are numbered by element in the order of the structure's list, and are given only where an element's atoms differ by 0.05 e or more.", "A Bader charge is not an oxidation state: in a salt it's usually smaller, and in an alloy it also counts how the atoms share the space.", "Our own script averages the atoms' charges, and gives any maximum of the density on a bond between two like atoms of a non-metal or metalloid to those atoms.", "Electrons between the atoms, as in an electride, count as an atom's unless the density has a maximum there.", "The values leave out spin–orbit coupling."], "values": {"mean_charges_e": {"Ba": 1.21, "Mg": 1.52, "Pt": -2.95}, "charges_of_unlike_sites_e": {"Pt1": -3.05, "Pt2": -2.86, "Pt3": -3.0}, "mean_basin_volumes_Å3": {"Ba": 26.1, "Mg": 6.8, "Pt": 42.6}}, "structure": {"cell": {"a": 10.873, "c": 4.221}, "sites": [["Ba", "1a", 0, 0, 0], ["Ba", "1d", "1/3", "2/3", 0.5], ["Mg", "3j", 0.099, 0.3863, 0], ["Mg", "3j", 0.3925, 0.2112, 0], ["Mg", "3k", 0.0516, 0.7609, 0.5], ["Mg", "3k", 0.5477, 0.1211, 0.5], ["Pt", "1e", "2/3", "1/3", 0], ["Pt", "3j", 0.0664, 0.6183, 0], ["Pt", "3k", 0.2633, 0.0449, 0.5]], "relaxed_in": "r²SCAN", "starting_structure": "a calculated one from the Alexandria database"}, "ground_state": {"method": "r²SCAN", "program": "our DFT code", "energy_above_hull_meV_per_atom": 2, "magnetic_order": "none"}, "run_times": {"this_property": ["Our DFT code, r²SCAN single point with Bader charges (21 atoms, 300 k-points): 30 s on 16 vCPUs (AMD EPYC)."]}}